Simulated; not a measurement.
{"formula": "AcCuSb2", "space_group": "P4/nmm", "property": "orbital make-up of the electronic states", "method": {"name": "r²SCAN+rVV10, with Löwdin's projections of the states", "program": "our DFT code", "known_error": "In our tests on 61 crystals, our DFT code and VASP agreed within 0.05 eV on a centre and 1 point on a share nine times in ten, but another choice of orbitals often changes a share by 10 to 60% of itself, and typically moves a centre by 0.1 eV, or by 0.3 for an early metal's d and 0.7 for a metal's p."}, "notes": ["Our DFT code projects the states on free atoms' orbitals, made orthogonal by Löwdin's method, and our own script averages over energy, so counts and shares are approximate.", "A shell's centre is the mean energy of the middle 80% of its filled states, over all its element's atoms, and its marks are the means around their 10% and 90% points. Its count includes its share of the bonds, so a formally empty shell has one too.", "Energies are from the Fermi level, and states are counted down to −12 eV, or −17 for Ac 6d, Sb 5s and Sb 5p. A shell may have gaps between its marks, so its centre is a mean and needn't be a level. Weight in a distant band can pull a mark far out, and the centre too.", "Densities of states are of both spins, and are converged to about 5%, except beside narrow peaks and in dips. Those at the Fermi level are averaged over about 0.1 eV, so beside a steep edge they take in its tail.", "The rest of the states lies in shells that aren't named, such as most elements' outer s, or in no orbital, as between the atoms. Most metals' empty p shells aren't projected on, so their neighbours' counts and shares take in part of that weight.", "The d shell of Ac is wide enough to take in part of the neighbours' states, so its weight in the filled states and at the Fermi level can be too high.", "The f shell of Ac is empty in the free atom, so its count is mixed in from other states, and its weight in the filled states and at the Fermi level depends much on the projection.", "These states are calculated without spin–orbit coupling, which would split Sb 5p."], "values": {"filled_shells": {"Ac 6d": {"electrons_per_atom": 2.3, "centre_eV": null, "lower_mark_eV": null, "upper_mark_eV": -0.7}, "Ac 5f": {"electrons_per_atom": 0.5, "centre_eV": -3.19, "lower_mark_eV": -9.4, "upper_mark_eV": -0.4}, "Cu 3d": {"electrons_per_atom": 9.8, "centre_eV": -2.93, "lower_mark_eV": -3.8, "upper_mark_eV": -1.8}, "Sb 5s": {"electrons_per_atom": 1.5, "centre_eV": -9.32, "lower_mark_eV": -10.7, "upper_mark_eV": -5.3}, "Sb 5p": {"electrons_per_atom": 3.6, "centre_eV": -2.71, "lower_mark_eV": -5.9, "upper_mark_eV": -0.8}}, "states_at_the_fermi_level_per_eV_per_atom": 0.29, "mean_states_per_eV_per_atom_in_ranges_from_the_fermi_level": {"−1.5 to 0 eV": 0.62, "−0.3 to 0 eV": 0.36, "0 to 0.3 eV": 0.2, "0 to 1.5 eV": 0.18}, "shares_at_the_fermi_level_percent": {"Sb 5p": 56, "Ac 6d": 18, "Cu 3d": 9, "Ac 5f": 7, "Sb 5s": 4, "the rest": 5}, "states_at_the_fermi_level_per_eV_per_atom_of_its_element": {"Ac 6d": 0.21, "Ac 5f": 0.085, "Cu 3d": 0.11, "Sb 5s": 0.023, "Sb 5p": 0.32}}, "structure": {"origin_choice": 2, "cell": {"a": 4.426, "c": 10.855}, "sites": [["Ac", "2c", 0.25, 0.25, 0.2488], ["Cu", "2a", 0.75, 0.25, 0], ["Sb", "2b", 0.75, 0.25, 0.5], ["Sb", "2c", 0.25, 0.25, 0.8636]], "relaxed_in": "r²SCAN+rVV10", "starting_structure": "a calculated one from the Open Quantum Materials Database"}, "ground_state": {"method": "r²SCAN+rVV10", "program": "our DFT code", "energy_above_hull_meV_per_atom": 0, "magnetic_order": "none"}, "notes_on_the_results": {"notes": ["Part of Ac 6d lies far down, among the s bands, which pull its lower mark down to −9.4 eV, and can pull its centre too, which comes out at −3.06 eV, so neither is given as a value.", "Within 1.5 eV of the Fermi level the density of states, per eV and atom and averaged over about 0.1 eV, is highest (1.04) at −1.35 eV. Within 1.5 eV of the Fermi level it is lowest (0.14) at +1.15 eV."]}, "run_times": {"this_property": ["Our DFT code, r²SCAN+rVV10 single point with density of states (8 atoms, 256 k-points, 1,350-point k-mesh for the density of states): 36 s on 16 vCPUs (Intel Xeon)."]}}